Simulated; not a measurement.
{"formula": "Mg2Cd2TeSe3", "space_group": "C2", "property": "point defect", "of": {"defect": "Te vacancy"}, "method": {"name": "r²SCAN+rVV10 supercell at one k-point, searched from several starting structures in PBEsol, corrected for its size, and set against HSE06's band edges", "program": "VASP 6.6.1, with our DFT code for the band edges and the permittivity, and pydefect 0.10.1 for the correction", "known_error": "Seven anion vacancies' levels were 0.6 eV from measured ones on average; formation energies were 0.5 eV off for Schottky and Frenkel pairs, nearly all in halides, and a like calculation of neutral oxygen vacancies was 0.8 eV off."}, "notes": ["Charges from +2 to 0 were calculated, in a supercell of 48 atoms whose images lie 11.5 Å apart. There, at one mean-value k-point, away from Γ, VASP relaxed seven defect structures with PBEsol, and then, with r²SCAN+rVV10, the best at each charge that the defect held. A relaxation stops, often at its first step in the second functional, once it is predicted to gain under 4 meV more in the first or 8 meV in the second, and that gain is counted. One that runs out of steps may have up to 50 meV left. The size correction (after Kumagai and Oba) uses a static permittivity of 8.2 to 8.3 by axis.", "The remaining notes are on the crystal's structure and ground state.", "The gap in r²SCAN+rVV10 is typically 20 to 30% too narrow, by our tests.", "With spin–orbit coupling a gap in r²SCAN+rVV10 is usually too narrow, so it needn't be nearer the real one than the gap without."], "caution": "Some of these results are doubtful; see the notes after them.", "values": {"host_band_gap_eV": 2.38, "stable_charges": [2, 0], "further_charges_may_be_stable": true, "transition_levels": [{"charges": "+2/0", "above_valence_band_eV": 1.15, "below_conduction_band_eV": 1.23}], "formation_energy_with_fermi_level_at_valence_band_top_eV": {"+2": -0.48, "+1": 1.04, "0": 1.83}, "formation_energy_with_fermi_level_in_mid_gap_eV": 1.83, "growth_for_these_energies": {"favours_the_defect": "most", "chemical_potentials_from_elements_at_0_K_eV": {"Te": -1.03}, "in_equilibrium_with": ["the phases into which the crystal would decompose, in its place", "elemental Cd", "solid CdTe from the Materials Project"]}, "opposite_growth": {"chemical_potentials_from_elements_at_0_K_eV": {"Te": 0.0}, "in_equilibrium_with": ["the phases into which the crystal would decompose, in its place", "elemental Te"], "adds_to_formation_energy_eV": 1.03}, "capture_of_a_carrier": {"charge_before": 1, "captures": "hole", "zero_phonon_line_eV": 1.52, "relaxation_energy_eV": 1.16, "mean_phonon_energy_meV": 11, "huang_rhys_factor": 102.9, "classical_barrier_to_nonradiative_capture_eV": 0.03, "emission_peak_if_radiative_eV": null, "emission_width_at_300_K_eV": null}}, "structure": {"cell": {"a": 13.672, "b": 6.128, "c": 6.129, "beta": 116.44}, "sites": [["Mg", "4c", 0.132, 0, 0.3975], ["Cd", "4c", 0.128, 0.4753, 0.8691], ["Te", "2a", 0, 0.7496, 0], ["Se", "2b", 0, 0.2245, 0.5], ["Se", "4c", 0.25, 0.2359, 0.2595]], "relaxed_in": "r²SCAN+rVV10", "starting_structure": "a calculated one from the Open Quantum Materials Database"}, "ground_state": {"method": "r²SCAN+rVV10", "program": "our DFT code", "energy_above_hull_meV_per_atom": 49, "magnetic_order": "none"}, "notes_on_the_results": {"notes": ["Aligned by the mean electrostatic potential, HSE06's valence-band top lies 0.28 eV below r²SCAN+rVV10's, and its conduction-band bottom 0.14 eV above r²SCAN+rVV10's, whose gap is 1.96 eV with the supercell's settings. These values leave out spin–orbit coupling, which narrows the ground state's gap by 0.15 eV. Unless it is said below, a deep level stays put while those edges move, so its depth changes by that edge's shift.", "The level (+2/0) takes more than one electron at once (negative U), and there the charge +1 lies 0.37 eV higher.", "At a charge of +2, its 2 nearest Mg (at first 2.76 Å away) move about 0.5 Å outwards, and its 2 nearest Cd (at first 2.79 Å away) move about 0.6 Å outwards. At a charge of 0, its 2 nearest Mg (at first 2.76 Å away) move about 0.05 Å outwards, and its 2 nearest Cd (at first 2.79 Å away) move about 0.8 Å inwards.", "These energies put the crystal 49 meV per atom above its competing phases of other formulas, so it is taken as level with them, which narrows the chemical potentials' range or fixes them.", "At a charge of +1 the defect can capture a hole from the valence-band top, which frees 1.52 eV. The atoms then move, by 13.6 amu^½ Å in mass-weighted distance, and give 1.16 eV to phonons, so the emission peaks at 0.37 eV. Of that relaxation, 0.13 eV is the correction for the cell's size, mostly for the ions' polarisation beyond it. The motion and its forces are only those within the cell. By the forces that set off that motion, the phonons' mean energy is 11 meV, and so the Huang–Rhys factor is 103. That makes the band 0.27 eV wide at half its height in the cold, and 0.58 eV at 300 K. The two states' parabolas cross 0.03 eV up, which is the classical barrier to capture without light. Any error in HSE06's gap passes into these energies. This capture is at the level (+2/+1), 1.52 eV above the valence-band top and 0.86 eV below the conduction-band bottom. That isn't among the levels above, since the state at a charge of +1 misses being stable by 0.37 eV where it comes nearest. In that state, with one unpaired electron and 41% of the atoms' spin on two Cd, its 2 nearest Mg (at first 2.76 Å away) move about 0.3 Å outwards, and its 2 nearest Cd (at first 2.79 Å away) move about 0.25 Å inwards. Stiff modes rule the phonons' mean energy, so the Huang–Rhys factor is a lower bound. By these energies so much of what the capture frees goes to phonons that it would hardly give light, so its peak and width are only for information. In our tests in GaN, this method's emission peaks were 0.15 to 0.9 eV too low.", "No run was made at a negative charge, since the search stops where PBEsol shows no level of the defect's own for more electrons, so such a state isn't ruled out.", "With the Fermi level less than 0.24 eV above the valence-band top its energy is below zero, so it would form until it had pushed the Fermi level back."]}, "run_times": {"this_property": ["Our DFT code, r²SCAN single point, 2 runs (8 atoms): 8 s (36 k-points) and 30 s (200 k-points) on 4 vCPUs.", "Our DFT code, r²SCAN single point with band energies (8 atoms, 36 k-points, bands at 106 k-points): 9 s on 16 vCPUs (AMD EPYC).", "Our DFT code, r²SCAN single point with band energies, 2 runs (8 atoms): 8 s (75 k-points, bands at 4 k-points) and 13 s (36 k-points, bands at 5 k-points) on 4 vCPUs.", "Our DFT code, HSE06 single point (8 atoms, 48 k-points): 44 s on 16 vCPUs (AMD EPYC).", "Our DFT code, r²SCAN DFPT Γ-point phonons, permittivity and Born charges with their ground state (8 atoms, 72 k-points, 7×7×7 k-mesh for the density and further k-points of its own for the field's response): 2.6 min on 16 vCPUs (AMD EPYC).", "pydefect, finite-size charge corrections, 8 runs: 2 to 3 s each on 4 vCPUs (AMD EPYC), summing to 17 s.", "Its runs, timed or not, include those on the perfect crystal, and any on an element, but not those behind its hull of competing phases."]}}